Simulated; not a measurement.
{"formula": "FeNiAl2", "space_group": "P4/mmm", "property": "magnetic ground state among collinear orders", "method": {"name": "r²SCAN", "program": "dft", "known_error": "On metals of V to Ni other than oxides and halides in our tests, it told rightly whether a magnet has a net moment or is an antiferromagnet in 82 of 96, made strong magnets' net moments 14% too large on average, and gave moments to 13 of 22 that have no magnetic order. Its competing phases and elements may have used one too. Put on one zero, their energies agreed within 0.13 meV per atom in nine of ten, but about one magnetic run in fifty ended in another state."}, "notes": ["The moments are spins alone, and a site's is that within a sphere whose radius is about 0.4 of its atom's shortest bond.", "r²SCAN puts the magnetic metals Cr, Fe and Co too low in energy beside many of their compounds, so one that has been made can seem unstable, most of all where that element is among its competing phases.", "Plain r²SCAN's moments in the antiferromagnetic metals that we tested were about right where the measured ones are large, but 1 to 2 μB too high where those are about 2 μB or less. Plain r²SCAN also gives moments, small or large, to many metals that have no magnetic order."], "caution": "Some of these results are doubtful; see the notes after them.", "values": {"magnetic_order": "antiferromagnetic", "kind_of_order_is_decided_in_this_method": true, "net_moment_μB_per_formula_unit": 0.0, "site_moments_μB": {"Fe": [1.75, -1.75]}, "list_of_orders": [{"order": "the ground state's order (spins opposed in all of the Fe–Fe pairs at 2.89 Å and all at 4.06 Å)", "energy_meV_per_magnetic_atom": -173}, {"order": "spins opposed in all of the Fe–Fe pairs at 2.89 Å and none at 4.06 Å (1.2 μB on Fe)", "energy_meV_per_magnetic_atom": -103}, {"order": "spins opposed in all of the Fe–Fe pairs at 2.89 Å and half at 4.06 Å (1.1 μB on Fe)", "energy_meV_per_magnetic_atom": -91}, {"order": "spins opposed in none of the Fe–Fe pairs at 2.89 Å and all at 4.06 Å", "energy_meV_per_magnetic_atom": -3.8}, {"order": "parallel spins", "energy_meV_per_magnetic_atom": 0}]}, "structure": {"cell": {"a": 4.057, "c": 2.89}, "sites": [["Fe", "1a", 0, 0, 0], ["Ni", "1c", 0.5, 0.5, 0], ["Al", "2e", 0, 0.5, 0.5]], "relaxed_in": "r²SCAN", "starting_structure": "a calculated one from the Open Quantum Materials Database"}, "ground_state": {"method": "r²SCAN", "program": "dft", "energy_above_hull_meV_per_atom": 14}, "notes_on_the_results": {"notes": ["By their coarse meshes of k-points, the list's energies can be several meV off.", "Spins are opposed in all of the Fe–Fe pairs at 2.89 Å and in all at 4.06 Å. The spins form alternating (111) layers, 2.0 Å apart.", "This is the lowest state found from 20 collinear starts. The list's distances and energies, per Fe, are from rougher runs with fewer k-points, on one structure close to the final one. With the two compared states relaxed and with the full k-points, this state lies 140 meV per Fe below parallel spins."]}}